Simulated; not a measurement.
{"formula": "LaPdAu2Zn2", "space_group": "Cmmm", "property": "relaxed structure and formation energy", "method": {"name": "r²SCAN", "program": "our DFT code", "known_error": "On alloys and other crystals with few anions or none in our tests, it missed measured formation enthalpies by 0.05 eV per atom and volumes by 1.5% on average. Its competing phases and elements may have used any of our builds. Put on one zero, their energies agreed within 0.13 meV per atom in nine of ten, but about one magnetic run in fifty ended in another state."}, "notes": ["A learned potential took the relaxation's first steps, and DFT finished it. No distortion of lower symmetry was looked for, except any that an order of spins or orbitals brings, so the crystal may be unstable against one.", "The values with spin–orbit coupling rest on a further run, with no atom moved. All the others leave it out. In our tests on six compounds, our DFT code and VASP differed by 0.01 eV per atom on average in the coupling's effect on the formation energy.", "The hull is built from a list of measured and predicted phases of these elements, in the same method. Most of those were relaxed by a learned potential and then loosely by DFT, which in a few left the potential's cell as it was.", "In our tests the cohesive energies of 22 transition metals missed by 0.4 eV per atom on average, and a compound carries its elements' errors in proportion.", "The states at the Fermi level are averaged over about 0.1 eV.", "The formation energy is relative to double hcp La, fcc Pd (ferromagnetic in r²SCAN, unlike the real metal; the moments lower that metal by about 10 meV per Pd atom), fcc Au and hcp Zn.", "Our list of phases has no other structure of this formula, so none was compared."], "structure": {"cell": {"a": 5.351, "b": 9.684, "c": 4.436}, "sites": [["La", "2a", 0, 0, 0], ["Pd", "2c", 0.5, 0, 0.5], ["Au", "4i", 0, 0.3237, 0], ["Zn", "4f", 0.25, 0.25, 0.5]], "relaxed_in": "r²SCAN", "before_relaxation": {"source": "a calculated one from the Open Quantum Materials Database", "space_group": "Cmmm", "cell": {"a": 5.405, "b": 9.675, "c": 4.503}, "sites": [["La", "2a", 0, 0, 0], ["Pd", "2c", 0.5, 0, 0.5], ["Au", "4i", 0, 0.3239, 0], ["Zn", "4f", 0.25, 0.25, 0.5]]}}, "values": {"formation_energy_eV_per_atom": -0.614, "energy_above_hull_meV_per_atom": 69, "cohesive_energy_eV_per_atom": 3.58, "band_gap_eV": 0.0, "states_at_fermi_level_per_eV_per_atom": 0.51, "unenhanced_sommerfeld_coefficient_mJ_per_K2_per_mol_of_atoms": 1.2, "density_g_per_cm3": 11.12, "volume_Å3_per_atom": 19.16, "magnetic_order": "none", "formation_energy_with_spin_orbit_eV_per_atom": -0.626, "band_gap_with_spin_orbit_eV": 0.0, "states_at_fermi_level_with_spin_orbit_per_eV_per_atom": 0.52, "dimensions_of_bonding": 3, "is_polar": false, "nearest_neighbours_Å": {"Zn–Zn": 2.68, "Au–Zn": 2.69, "Pd–Zn": 2.77, "La–Au": 3.14}, "neighbours": {"La": "6 Au (2 at 3.14 and 4 at 3.17 Å), 4 Pd at 3.48 Å and 8 Zn at 3.55 Å", "Pd": "4 Zn at 2.77 Å, 4 Au at 2.80 Å and 4 La at 3.48 Å [distorted icosahedron]", "Au": "4 Zn at 2.69 Å, 2 Pd at 2.80 Å, 3 Au (2 at 3.03 and 1 at 3.41 Å) and 3 La (1 at 3.14 and 2 at 3.17 Å)", "Zn": "2 Zn at 2.68 Å, 4 Au at 2.69 Å, 2 Pd at 2.77 Å and 4 La at 3.55 Å [icosahedron]"}, "lowest_mixture_of_other_formulas": [{"formula": "LaAu2Zn", "space_group": "Pnma", "share_of_atoms": 0.667, "formation_energy_eV_per_atom": -0.727, "structure_is_by_analogy": true}, {"formula": "PdZn", "space_group": "P4/mmm", "share_of_atoms": 0.333, "formation_energy_eV_per_atom": -0.596, "structure_is_from": "the Materials Project"}], "energy_above_that_mixture_meV_per_atom": 69}, "notes_on_the_results": {"notes": ["No lower state came from starting with parallel spins."]}, "run_times": {"relaxation_and_ground_state": ["The learned potential PET-MAD, first guess at the structure, which DFT may not use (6 atoms): 15 s on 4 vCPUs (AMD EPYC).", "Our DFT code, r²SCAN single point, 5 runs (6 atoms): from 9 s (300 k-points, light settings) to 43 s (300 k-points, spin-polarised, light settings) on 4 vCPUs (AMD EPYC), summing to 91 s.", "Our DFT code, r²SCAN relaxation (6 atoms, 336 k-points, 5 steps): 15 s on 4 vCPUs (AMD EPYC).", "Our DFT code, r²SCAN single point with band energies (6 atoms, 420 k-points, bands at 311 k-points): 7 s on 16 vCPUs (AMD EPYC).", "Our DFT code, r²SCAN single point with density of states (6 atoms, 189 k-points, 1,512-point k-mesh for the density of states): 14 s on 4 vCPUs (AMD EPYC).", "Our DFT code, r²SCAN+SOC single point with density of states (6 atoms, 189 k-points, 1,512-point k-mesh for the density of states): 18 s on 16 vCPUs (AMD EPYC).", "Together these used 16 vCPU-minutes."]}}